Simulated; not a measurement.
{"title": "NH₃ replacing Br on (*Ge)₂(*GeBr)GeBr, on Ge(100)-(2×1), with one Br on each dimer atom", "sort": "exchange of an end group", "process": "chemical etching, by neutral molecules or atoms in a vacuum, with no ions, light or solvent", "equation": "(*Ge)₂(*GeBr)GeBr + NH₃(g) → (*Ge)₂(*GeBr)Ge(NH₂) + HBr(g)", "notation": "A star marks an atom that is bound to the rest of the solid, a dot a dangling bond, and (g) one molecule or atom in the gas.", "surface": "Ge(100)-(2×1), with one Br on each dimer atom. It was made from the H-ended face, with Br in place of each H.", "molecules": ["NH₃, ammonia"], "series": [{"series": "A molecule breaks one of a surface atom's bonds (the proton's relay: none; the surface: Ge(100)-(2×1), with one Br on each dimer atom; the site: 1; the bond: to Br; the atom's end groups: Br; the atom's bonds to the solid: 3)", "what_changes": "the etchant", "here": "NH₃"}, {"series": "A molecule breaks one of a surface atom's bonds (the etchant: NH₃; the proton's relay: none; the atom's end groups: Br; the atom's bonds to the solid: 3; the kind of bond: an end group's)", "what_changes": "the surface and its site", "here": "Ge(100)-(2×1), with one Br on each dimer atom; site 1; (*Ge)₂(*GeBr)GeBr; bond to Br"}, {"series": "A molecule breaks one of a surface atom's bonds (the etchant: NH₃; the proton's relay: none; the surface: Ge(100)-(2×1), with one X on each dimer atom; the site: 1; the bond: to X; the atom's end groups: X; the atom's bonds to the solid: 3)", "what_changes": "the halogen X", "here": "Br"}], "method": {"slab": "The slab was cut from the bulk crystal, with 7 atomic layers and an H-capped back. The lowest 2 layers and their H are held. For this record DFT relaxed all but the 32 held atoms of the slab's 80 (Ge₅₆H₁₆Br₈), in a periodic cell of 11.31 by 11.31 Å at 90° (1.28 nm²) that is 27.5 Å high. The cell's sides and the held atoms' places were set beforehand, with our DFT code, another plane-wave PAW code.", "dft": "Plane-wave PAW DFT in VASP 6.6.1, with a cutoff of 500 eV, a 2×2 mesh of k-points shifted from Γ by 0.5 and 0.5 of a step, Gaussian smearing of 0.01 eV and a dipole correction. Each gas is one molecule in a box, at the same cutoff. The PAW datasets are VASP's Br_GW, Ge_GW, Ge_d, H_GW and N_GW_new, whose projectors are applied in real space on slabs. Of an element's two, the one with the d shell as valence is for its atoms in the bonds that the search named, those that leave, those bound to N, O or F before the step, and a gas's. Structures were converged on r²SCAN+rVV10's own forces, to 0.045 eV/Å unless a doubt says otherwise, by our optimiser, in which a learned potential only chooses the next point. Each energy is then a single point from a fresh start, with its total moment held at a whole number. Where a closed shell on a slab had orbitals that polarise easily, or a narrow gap, a start with opposed moments was tried too, and a triplet if that won, if the gap was narrow or, in r²SCAN+rVV10, if one atom had filled and empty levels close together. A molecule with a small gap was tried at other total moments. Other methods began from r²SCAN+rVV10's moments, and on a slab kept an open shell's total. The lowest state is given, and that search can miss a lower one. The values in HSE06-D3(BJ), rev-vdW-DF2 and RPBE are such single points on r²SCAN+rVV10's structures, and not those methods' own minima or saddles. RPBE has no dispersion term, so can put a state that dispersion binds, as it does a large adsorbed molecule, far too high. Short launches in RPBE start each run, seed its spins, and print the charges of r²SCAN+rVV10's orbitals, which they then hold still. Their energies and forces, of which VASP can warn, aren't used. HSE06's exact exchange is on VASP's coarser grid (PRECFOCK = Fast), which by an estimate puts about 1% of such cases off by 0.02 to 0.05 eV, or over 10% of a small value.", "search": "Paths were searched with the potential PET-MAD (PET-MAD-S 1.6, learned from r²SCAN without spin), with D3(BJ) added. From 1 choice of reacting atoms it relaxed 112 poses with the bonds half made, tried to climb from 16 of them to saddles, and drove the bonds from 10 other starts, and found 4 paths, repeats included. 2 of the lowest paths were then tried in DFT. The record gives one that runs downhill from the gas if there is one, and otherwise the lowest, preferring those without side reactions. A lower path, or another reaction altogether, may exist. Any barrier between the gas and the path's start wasn't searched for in DFT. Beside those counts, a second search from 38 new starts, with another learned potential, offered DFT one further path. The lowest product was also sought by a second search, from new starts.", "clusters": "A value “on a cluster” is the slab's in HSE06-D3(BJ), plus the named method's less HSE06-D3(BJ)'s on H12BrGe4N, which is cut from each structure around the reacting atoms, with H on its 9 cut bonds. A gas is its own cluster. Those runs are PySCF's, all-electron and scalar-relativistic (X2C), with density fitting and no counterpoise correction. The functionals are in x2c-TZVPPall with added diffuse functions, and the VV10 and rVV10 terms are evaluated on densities that were converged without them. CCSD(T) is on restricted Hartree–Fock orbitals in x2c-TZVPPall, with a frozen core, and without the empty natural orbitals that MP2 and HSE06 hardly fill. MP2 adds those orbitals and the step to x2c-QZVPPall with diffuse functions, without extrapolating. Whatever the cluster leaves out, such as most of a molecule's binding by dispersion, stays the hybrid's. As a test of the cut, the change from r²SCAN+rVV10 to HSE06-D3(BJ) in the reaction energy differs by 0.06 eV between cluster and slab, or 8% of that value. In six steps of deposition, ωB97M-V's values on a cluster lay a mean 0.07 eV (6%) from its values on the whole slab in our DFT code, mostly binding more, and 0.19 eV (25%) for one adsorption.", "zero_point_terms": "They are harmonic, from the vibrations of 9 atoms at and around the reacting bonds, with all the others held. DFT's are from central differences of 0.03 Å, which soften the turning of an X–H, so that a free H₂'s or HF's reads up to about 200i cm⁻¹. "}, "known_errors": ["Where 17 saddles from the same search were set against experiments, mostly for small molecules on silicon and metals, r²SCAN+rVV10's energy from the gas was off by 0.38 eV on average (70% of their mean size), and too low in 16. Against seven measured activation energies of eliminations from silanes, halodisilanes and germanes in the gas, r²SCAN+rVV10 with zero-point terms was off by 0.18 eV on average (8%), and missed our mark on the changes between like reactions (0.28 eV off, or about 100% of their mean size). On those molecules ωB97M-V (7%) and CCSD(T) (5%) met our marks. The highest step of one atom's removal didn't predict the measured activation energies of eight whole etches of Si and SiO₂, and missed our mark. Three of those, all by halogens or their atoms, had a stage for which no path to a stable product was found, and the other five were off by 0.8 eV on average (about 80%). These checks, and any counts of repeated searches, are from calculations in our DFT code, another code. The quickest 26 of 28 steps that were searched afresh in both codes had the same sort of outcome, though in one a search found only a part of the path. Their r²SCAN+rVV10 barriers and other energies differed by a mean 0.018 eV (under 2%), and by at most 0.05 eV but for two reaction energies (0.13 and 0.28 eV), whose searches probably found different products. The other 2 weren't compared.", "In a random 44 steps with a whole barrier, a harder search from another seed moved that by a mean 0.04 eV (3%), and lowered no highest saddle by over 0.05 eV, but in two it found only a barrier 0.3 or 0.5 eV (5 or 48%) higher. Of eight with a partial or stray path, it lowered one by 1.05 eV (75% of those barriers' mean). Of 11 with no barrier, it gave a saddle in one. ", "Energies are electronic ones, extrapolated to no smearing, with no zero-point, thermal or entropy terms and no spin–orbit coupling. They hold for this slab and coverage, and the slab's size wasn't varied for this case."], "doubts": ["Some of these results are doubtful; see the notes after them."], "reacting_bonds": {"mechanism_searched": "The reacting Ge atom gains NH₂, and the Br atom from which it parts gains H.", "site_and_mechanism": "directly", "bonds_to_form": ["Ge49–N81", "Br73–H82"], "bonds_to_break": ["N81–H82", "Ge49–Br73"]}, "outcome": "No saddle was found. The path rose to a shallow minimum 0.19 eV above its start. So as far as it was followed, the step needs only the rise to the products apart. The rest of the way to the gas wasn't calculated.", "values": [{"quantity": "rise with no saddle", "definition": "The energy of the products apart less that of the adsorbed complex. r²SCAN+rVV10 found no saddle on the way. The other methods didn't test for one.", "eV": {"r²SCAN+rVV10": 0.98, "CCSD(T) on a cluster": 0.89, "HSE06-D3(BJ)": 1.1, "rev-vdW-DF2": 1.03, "RPBE": 0.03, "ωB97M-V on a cluster": 1.0}, "agreement": "The slab's 3 methods with dispersion span 0.12 eV, or 12% of r²SCAN+rVV10's value.", "zero_point_term_to_add_eV": {"r²SCAN+rVV10": -0.22}}, {"quantity": "largest rise", "definition": "Each method's own largest rise from one state to a later one, between the reactants and the products, among the states that it calculated. In r²SCAN+rVV10 it's from the adsorbed complex to the products apart.", "eV": {"r²SCAN+rVV10": 0.98, "CCSD(T) on a cluster": 0.89, "HSE06-D3(BJ)": 1.1, "rev-vdW-DF2": 1.03, "RPBE": 0.75, "ωB97M-V on a cluster": 1.0}, "agreement": "The slab's 3 methods with dispersion span 0.12 eV, or 12% of r²SCAN+rVV10's value.", "zero_point_term_to_add_eV": {"r²SCAN+rVV10": -0.22}}, {"quantity": "adsorption energy", "definition": "The energy of the adsorbed complex less that of the reactants apart. It's negative where the gas binds, before it reacts. Only places near the reacting sites were searched.", "eV": {"r²SCAN+rVV10": -0.2, "CCSD(T) on a cluster": -0.12, "HSE06-D3(BJ)": -0.22, "rev-vdW-DF2": -0.25, "RPBE": 0.66, "ωB97M-V on a cluster": -0.19}, "agreement": "The slab's 3 methods with dispersion agree on the sign, and span 0.05 eV, or 25% of r²SCAN+rVV10's value. RPBE, without dispersion, has the opposite sign to r²SCAN+rVV10.", "zero_point_term_to_add_eV": {"r²SCAN+rVV10": 0.12}}, {"quantity": "reaction energy", "definition": "The energy of the products apart less that of the reactants apart. It's negative where the step releases energy. The surface after was relaxed from this path's end, and may not be in its lowest form.", "eV": {"r²SCAN+rVV10": 0.78, "CCSD(T) on a cluster": 0.78, "HSE06-D3(BJ)": 0.88, "rev-vdW-DF2": 0.77, "RPBE": 0.68, "ωB97M-V on a cluster": 0.81}, "agreement": "The slab's 3 methods with dispersion agree on the sign, and span 0.11 eV, or 14% of r²SCAN+rVV10's value. RPBE, without dispersion, has the same sign as r²SCAN+rVV10.", "zero_point_term_to_add_eV": {"r²SCAN+rVV10": -0.09}}, {"quantity": "reaction energy before anything leaves"}, {"quantity": "desorption energy of what leaves", "definition": "The energy of the products apart less that of the path's end. It includes the surface's relaxation afterwards, and no barrier to it was searched for.", "eV": {"r²SCAN+rVV10": 0.24, "CCSD(T) on a cluster": 0.24, "HSE06-D3(BJ)": 0.26, "rev-vdW-DF2": 0.21, "RPBE": -0.07, "ωB97M-V on a cluster": 0.24}, "agreement": "The slab's 3 methods with dispersion agree on the sign, and span 0.05 eV, or 21% of r²SCAN+rVV10's value. RPBE, without dispersion, has the opposite sign to r²SCAN+rVV10.", "zero_point_term_to_add_eV": {"r²SCAN+rVV10": -0.03}}], "notes": ["A separate search over sites and conformers found no product of this equation alone that lies more than 0.05 eV below this path's."], "states": {"about": "All of these are r²SCAN+rVV10's, unless a key names another method. An atom's number is its place in the cell, and a bonded neighbour is any atom within about 1.3 times the sum of the covalent radii, which at a saddle can be a mere contact. Energies count from the surface before the step, with any arriving gas far away. Stiff vibrations are the harmonic ones above 1300 cm⁻¹, of the atoms around the reacting bonds alone. A slab's gap and edges are those of the whole thin slab at its k-points, surface states and underside included, so they aren't the material's own. Those points omit Γ, so they can overstate even the slab's gap, and serve only to compare states. Where a molecule has no bound empty level, its LUMO is a state of its box. The dipole is the whole cell's, and is positive where its positive end is on top. Bader's charges are left out where their basins were doubtful, and on a slab with covalent bonds between like atoms, where their signs can mislead. Hirshfeld's are on another scale, and are usually several times smaller. ", "in_order": [{"state": "the surface before the step", "is": "a minimum", "lengths_Å": {"Ge49–Br73": 2.3}, "bonded_neighbours_Å": {"Ge49": "Br73 2.30, Ge41 2.45, Ge42 2.45, Ge52 2.52", "Br73": "Ge49 2.30"}, "hirshfeld_charges_e": {"Ge49": 0.09, "Br73": -0.09}, "gap_eV": {"r²SCAN+rVV10": 1.26, "HSE06-D3(BJ)": 1.63}, "band_edges_from_the_vacuum_eV": {"r²SCAN+rVV10": {"highest_filled": -6.04, "lowest_empty": -4.78}, "HSE06-D3(BJ)": {"highest_filled": -6.29, "lowest_empty": -4.66}}, "dipole_e_Å": -0.91}, {"state": "the arriving gas", "is": "a molecule of NH₃", "lengths_Å": {"N81–H82": 1.01}, "stiff_vibrations_per_cm": [1663, 1665, 3449, 3570, 3574], "bonded_neighbours_Å": {"N81": "H83 1.01, H82 1.01, H84 1.01", "H82": "N81 1.01"}, "hirshfeld_charges_e": {"N81": -0.3, "H82": 0.1}, "homo_lumo_gap_eV": {"r²SCAN+rVV10": 6.21, "HSE06-D3(BJ)": 6.75}}, {"state": "the adsorbed complex", "is": "a minimum off the path, the lowest that was found with the gas whole, which may lie at another site", "energy_eV": -0.2, "lengths_Å": {"N81–H82": 1.02, "N81–Ge49": 2.06, "H83–Br76": 2.35}, "stiff_vibrations_per_cm": [1590, 1600, 3242, 3411, 3470], "bonded_neighbours_Å": {"Ge49": "N81 2.06, Ge41 2.45, Ge42 2.45, Ge52 2.57, Br73 2.64", "Br76": "Ge52 2.36", "N81": "H84 1.02, H82 1.02, H83 1.03, Ge49 2.06", "H82": "N81 1.02", "H83": "N81 1.03"}, "hirshfeld_charges_e": {"Ge49": 0.14, "Br76": -0.09, "N81": -0.15, "H82": 0.12, "H83": 0.1}, "gap_eV": {"r²SCAN+rVV10": 1.27, "HSE06-D3(BJ)": 1.63}, "dipole_e_Å": -0.57}, {"state": "the path's start", "is": "a minimum", "energy_eV": 0.36, "lengths_Å": {"Ge49–N81": 1.97, "Br73–H82": 2.03, "N81–H82": 1.09, "Ge49–Br73": 4.76}}, {"state": "the path's end", "is": "a minimum", "energy_eV": 0.54, "lengths_Å": {"Ge49–N81": 1.83, "Br73–H82": 1.43, "N81–H82": 3.17, "Ge49–Br73": 5.43}, "stiff_vibrations_per_cm": [1540, 2546, 3441, 3531], "bonded_neighbours_Å": {"Ge49": "N81 1.83, Ge42 2.44, Ge41 2.44, Ge52 2.54", "Br73": "H82 1.43", "N81": "H83 1.02, H84 1.02, Ge49 1.83", "H82": "Br73 1.43"}, "hirshfeld_charges_e": {"Ge49": 0.16, "Br73": -0.07, "N81": -0.29, "H82": 0.05}, "gap_eV": {"r²SCAN+rVV10": 1.3, "HSE06-D3(BJ)": 1.67}, "dipole_e_Å": -0.9}, {"state": "the surface after the step", "is": "a minimum", "lengths_Å": {"Ge49–N81": 1.83}, "stiff_vibrations_per_cm": [1541, 3456, 3551], "bonded_neighbours_Å": {"Ge49": "N81 1.83, Ge41 2.44, Ge42 2.44, Ge52 2.54", "N81": "H83 1.02, H84 1.02, Ge49 1.83"}, "hirshfeld_charges_e": {"Ge49": 0.16, "N81": -0.29}, "gap_eV": {"r²SCAN+rVV10": 1.3, "HSE06-D3(BJ)": 1.66}, "band_edges_from_the_vacuum_eV": {"r²SCAN+rVV10": {"highest_filled": -5.88, "lowest_empty": -4.58}, "HSE06-D3(BJ)": {"highest_filled": -6.13, "lowest_empty": -4.47}}, "dipole_e_Å": -0.77}, {"state": "the leaving gas", "is": "a molecule of HBr", "lengths_Å": {"Br73–H82": 1.42}, "stiff_vibrations_per_cm": [2648], "bonded_neighbours_Å": {"Br73": "H82 1.42", "H82": "Br73 1.42"}, "hirshfeld_charges_e": {"Br73": -0.09, "H82": 0.09}, "homo_lumo_gap_eV": {"r²SCAN+rVV10": 6.78, "HSE06-D3(BJ)": 7.31}}]}, "structures": {"about": "Positions in Å of the reacting groups and the atoms that hold them, with the vacuum along +z. The minima and saddles are r²SCAN+rVV10's. The slab is periodic in its plane, so two bonded atoms may be printed a cell apart.", "the path's start": "Ge41 4.31 4.18 14.00; Ge42 7.15 7.04 14.04; Ge49 6.19 5.13 15.26; Ge52 7.96 3.35 15.24; Br73 5.40 7.36 19.39; N81 5.78 5.29 17.18; H82 5.68 6.23 17.72; H83 4.90 4.78 17.38; H84 6.51 4.78 17.69", "the path's end": "Ge41 4.32 4.20 14.02; Ge42 7.13 7.00 14.01; Ge49 6.12 5.20 15.32; Ge52 7.91 3.40 15.30; Br73 5.66 7.89 20.02; N81 5.56 5.79 16.96; H82 5.13 8.35 18.78; H83 5.04 5.09 17.48; H84 6.30 6.17 17.54"}, "notes_on_the_results": {"doubts": ["The path's start is a minimum at +0.36 eV in r²SCAN+rVV10, in which Ge49–Br73 parted already. No saddle was located for that, and the path covers only the way on from there."]}, "run_times": ["search for the step's paths with the learned potential PET-MAD and D3(BJ) (84 atoms): 2,484 s on 16 vCPUs (AMD EPYC).", "starts for a second search with the learned potential PET-MAD and D3(BJ) (84 atoms): 322 s on 8 vCPUs (AMD EPYC).", "searches for saddles and their ends with a learned potential, and not DFT (84 atoms): 118 s on one shared H100.", "single points on a second search's paths with the learned potential PET-MAD and D3(BJ) (84 atoms): 38 s on 4 vCPUs (Intel Xeon).", "search for the lowest product with the learned potential PET-MAD and D3(BJ) (84 atoms): 151 s on 16 vCPUs (Intel Xeon).", "first guesses at the step's saddles with the learned potential PET-MAD and D3(BJ) (84 atoms): 305 s on 16 vCPUs (AMD EPYC).", "relaxations with a learned potential, and not DFT (82 atoms): 21 s on one shared H100.", "checks of the proposed structures with the learned potential PET-MAD and D3(BJ) (84 atoms): 22 s on 8 vCPUs (AMD EPYC).", "single points of a molecule or a capped cluster in HSE06-D3(BJ), ωB97M-V, r²SCAN+rVV10, in a triple-zeta basis, in PySCF, 6 runs (2 to 18 atoms): 7 to 148 s each on 8 vCPUs (AMD EPYC, Intel Xeon).", "CCSD(T) of a molecule or a capped cluster in a triple-zeta basis, with MP2 in a quadruple-zeta one, in PySCF, 4 runs (14 to 18 atoms): 730 to 3,163 s each on 16 vCPUs (AMD EPYC, Intel Xeon).", "CCSD(T) of a molecule or a capped cluster in a triple-zeta basis, with MP2 in a quadruple-zeta one, in PySCF, 2 runs (2 to 4 atoms): 8 to 10 s each on 8 vCPUs (AMD EPYC, Intel Xeon)."]}